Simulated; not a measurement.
{"formula": "Rb3Ce2AcTe6", "space_group": "C2/m", "property": "Bader charges", "method": {"name": "r²SCAN+rVV10, with Bader's analysis of the density", "program": "our DFT code", "known_error": "In our tests on over 100 crystals, our DFT code's and VASP's mean charges of an element differed by 0.01 e in the median, and by about 0.3 e at most, in perchlorates, where our DFT code's match a calculation with all the electrons."}, "notes": ["A Bader charge is not an oxidation state: in a salt it's usually smaller, and in an alloy it also counts how the atoms share the space.", "Our own script averages the atoms' charges, and gives any maximum of the density on a bond between two like atoms of a non-metal or metalloid to those atoms.", "The values leave out spin–orbit coupling.", "The remaining notes are on the crystal's structure and ground state.", "r²SCAN leaves the 4f electron of trivalent Ce at the Fermi level, which can make an insulator a metal. A partly filled 4f shell has several states in r²SCAN, and a calculation can end in one that is up to 0.1 eV per atom above the lowest.", "r²SCAN+rVV10 can choose the wrong magnetic order, or give one to a crystal that really has none."], "caution": "The crystal's structure or ground state is in some doubt; see the notes after the results.", "values": {"mean_charges_e": {"Rb": 0.78, "Ce": 1.73, "Ac": 1.92, "Te": -1.29}, "mean_basin_volumes_Å3": {"Rb": 30.3, "Ce": 23.3, "Ac": 27.6, "Te": 54.1}}, "structure": {"cell": {"a": 8.195, "b": 14.195, "c": 8.854, "beta": 107.99}, "sites": [["Rb", "2a", 0, 0, 0], ["Rb", "4g", 0, 0.3358, 0], ["Ce", "4h", 0, 0.167, 0.5], ["Ac", "2d", 0, 0.5, 0.5], ["Te", "4i", 0.2272, 0, 0.7102], ["Te", "8j", 0.2419, 0.3286, 0.7111]], "relaxed_in": "r²SCAN+rVV10", "starting_structure": "a calculated one from the Alexandria database"}, "ground_state": {"method": "r²SCAN+rVV10", "program": "our DFT code", "energy_above_hull_meV_per_atom": 3, "magnetic_order": "antiferromagnetic"}, "notes_on_the_results": {"notes": ["The remaining notes are on the crystal's structure and ground state.", "Beside the open 4f shell of trivalent Ce, the gap in r²SCAN+rVV10 usually opens at the 4f levels, and one of this size was typically a third of HSE06's in our tests."]}, "run_times": {"this_property": ["Our DFT code, r²SCAN+rVV10 single point with Bader charges (12 atoms, 100 k-points, spin-polarised): 1.8 min on 16 vCPUs (Intel Xeon)."]}}